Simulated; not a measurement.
{"formula": "NiIrSb", "space_group": "P4/nmm", "property": "relaxed structure and formation energy", "method": {"name": "r²SCAN", "program": "our DFT code", "known_error": "On compounds other than oxides and halides in our tests, it missed measured formation enthalpies by 0.06 eV per atom and volumes by 1.6% on average. Its competing phases and elements may have used any of our builds. Put on one zero, their energies agreed within 0.13 meV per atom in nine of ten, but about one magnetic run in fifty ended in another state."}, "notes": ["A learned potential took the relaxation's first steps, and DFT finished it. No distortion of lower symmetry was looked for, except any that an order of spins or orbitals brings, so the crystal may be unstable against one.", "The values with spin–orbit coupling rest on a further run, with no atom moved. All the others leave it out. In our tests on six compounds, our DFT code and VASP differed by 0.01 eV per atom on average in the coupling's effect on the formation energy.", "The hull is built from a list of measured and predicted phases of these elements, in the same method. Most of those were relaxed by a learned potential and then loosely by DFT, which in a few left the potential's cell as it was.", "In our tests the cohesive energies of 22 transition metals missed by 0.4 eV per atom on average, and a compound carries its elements' errors in proportion.", "The states at the Fermi level are averaged over about 0.1 eV.", "The formation energy is relative to ferromagnetic fcc Ni, fcc Ir and rhombohedral Sb.", "Our list of phases has no other structure of this formula, so none was compared."], "values": {"formation_energy_eV_per_atom": 0.034, "energy_above_hull_meV_per_atom": 258, "cohesive_energy_eV_per_atom": 4.74, "band_gap_eV": 0.0, "states_at_fermi_level_per_eV_per_atom": 0.12, "unenhanced_sommerfeld_coefficient_mJ_per_K2_per_mol_of_atoms": 0.29, "density_g_per_cm3": 13.35, "volume_Å3_per_atom": 15.45, "magnetic_order": "none", "formation_energy_with_spin_orbit_eV_per_atom": 0.06, "band_gap_with_spin_orbit_eV": 0.0, "states_at_fermi_level_with_spin_orbit_per_eV_per_atom": 0.13, "dimensions_of_bonding": 3, "is_polar": false, "nearest_neighbours_Å": {"Ni–Sb": 2.52, "Ir–Sb": 2.55}, "neighbours": {"Ni": "4 Sb at 2.52 Å, 4 Ni at 2.69 Å and 4 Ir at 2.92 Å [cuboctahedron]", "Ir": "5 Sb (1 at 2.55 and 4 at 2.75 Å) and 4 Ni at 2.92 Å", "Sb": "4 Ni at 2.52 Å and 5 Ir (1 at 2.55 and 4 at 2.75 Å)"}, "shortest_distances_of_other_pairs_Å": {"Ir–Ir": 3.35, "Sb–Sb": 3.8}, "lowest_mixture_of_other_formulas": [{"formula": "IrSb2", "space_group": "P2_1/c", "share_of_atoms": 0.5, "formation_energy_eV_per_atom": -0.434, "structure_is_from": "the Materials Project"}, {"formula": "NiIr", "space_group": "I4_1/amd", "share_of_atoms": 0.333, "formation_energy_eV_per_atom": -0.021, "structure_is_from": "Alexandria"}, {"formula": "Ni", "share_of_atoms": 0.167}], "energy_above_that_mixture_meV_per_atom": 258}, "structure": {"origin_choice": 2, "cell": {"a": 3.801, "c": 6.417}, "sites": [["Ni", "2a", 0.75, 0.25, 0], ["Ir", "2c", 0.25, 0.25, 0.3446], ["Sb", "2c", 0.25, 0.25, 0.7426]], "relaxed_in": "r²SCAN", "before_relaxation": {"source": "a guess, made by putting other elements into a known structure and scaling its cell", "space_group": "P4/nmm", "origin_choice": 2, "cell": {"a": 3.837, "c": 6.654}, "sites": [["Ni", "2a", 0.75, 0.25, 0], ["Ir", "2c", 0.25, 0.25, 0.3604], ["Sb", "2c", 0.25, 0.25, 0.7508]]}}, "notes_on_the_results": {"notes": ["No lower state came from starting with parallel spins.", "Its electrons could fill whole bands, but these overlap the next by at least 1.62 eV."]}, "run_times": {"relaxation_and_ground_state": ["The learned potential PET-OMat, first guess at the structure, which DFT may not use (6 atoms): 10 s on 4 vCPUs (AMD EPYC).", "Our DFT code, r²SCAN single point, 5 runs (6 atoms): from 6 s (384 k-points, light settings) to 11 s (384 k-points, spin-polarised, light settings) on 4 vCPUs (AMD EPYC), summing to 42 s.", "Our DFT code, r²SCAN relaxation (6 atoms, 384 k-points, 6 steps): 15 s on 4 vCPUs (AMD EPYC).", "Our DFT code, r²SCAN single point with band energies (6 atoms, 486 k-points, bands at 209 k-points): 16 s on 4 vCPUs (AMD EPYC).", "Our DFT code, r²SCAN single point with density of states (6 atoms, 216 k-points, 1,728-point k-mesh for the density of states): 13 s on 4 vCPUs (AMD EPYC).", "Our DFT code, r²SCAN+SOC single point with density of states (6 atoms, 216 k-points, 1,728-point k-mesh for the density of states): 13 s on 16 vCPUs (AMD EPYC).", "Together these used 9.9 vCPU-minutes."]}}